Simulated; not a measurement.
{"material": "amorphous SiO₂/largely crystalline HfO₂ with an oxide layer of 75% Mg and 25% Sr", "family": "dipole layers between amorphous silica and largely crystalline hafnia", "design": {"dopant": "Sr", "codopant": "Mg", "share": 75}, "added_cations_1e14_per_cm2": {"Mg": 5.44, "Sr": 1.81}, "method": "Learned potentials made this structure. NEP89 quenched the two films, and PET-MAD relaxed them, and then, with every mass set to 25 u, melted the middle of the stack at 5000 K, held it at 3200 K for 4.5 ps, cooled it to 1400 K in 9 ps and then to 100 K, and relaxed it. r²SCAN at 500 eV (PAW, Γ point, dipole correction) then relaxed it for up to 12 steps, towards 0.12 eV/Å. Atoms tagged 0 stayed where the potentials put them, and those tagged 2 moved as one body. The undoped stacks' and crystalline oxides' values were calculated beforehand in the DFT code, with the same PAW files. A threshold shift is the vacuum step of a blank, which is the same stack with a layer of HfO₂, less this stack's.", "check_against_measurements": "This method missed its check: for six elements, differences between mean shifts were 0.32 V off, where 0.25 was allowed and predicting no change gives 0.44. That supports a large change's direction, and not its size. The other quantities are unchecked. Measured with Sr alone, in other stacks: the most negative of five caps of unknown dose (Kirsch et al., Applied Physics Letters, 2008), whose shifts were 0.25 to 0.6 V in size (Sivasubramani et al., VLSI Symposium 2007).", "limits": "There is no silicon channel, gate metal or fixed charge, and the layer was put at the interface by hand. The potentials have no explicit long-range electrostatics. PET-MAD's energies favour large dipoles more than r²SCAN's do, so it probably exaggerates differences between layers. The slab's free faces can set its gap. The melt's height is fixed by an assumed volume for each oxide, which the added thickness mostly repeats.", "note": "This is one small glass. Its step scatters from glass to glass by 0.6 to 1.2 V, depending on the layer, so only the mean of many is a prediction. A state's shares are as the DFT code divides it among the atoms, and another division would give other shares.", "zero_of_the_shifts": "The blank only adds HfO₂ to HfO₂, which should shift nothing, yet its vacuum step lies 0.26 ± 0.05 V from that of the stack with no layer, for an unknown cause. So the zero of these shifts is unsure by about that much, and those from the blank were mostly more negative than the measured ones.", "threshold_shift_of_all_cells_V": {"mean": -0.595, "standard_error": 0.08, "cells": 128, "mean_from_the_stack_with_no_layer": -0.33}, "r2SCAN": {"vacuum_step_hafnia_less_silica_eV": -0.517, "slab_gap_eV": 3.934, "highest_filled_state_shares": {"Si": 0.02, "O": 0.94, "Hf": 0.02, "Mg": 0.02, "Sr": 0.0}, "lowest_empty_state_shares": {"Si": 0.0, "O": 0.4, "Hf": 0.58, "Mg": 0.01, "Sr": 0.01}, "threshold_shift_V": 0.121, "largest_force_left_eV_per_angstrom": 0.326, "dopants": {"Mg": {"effective_coordination_number": 3.95, "oxygen_bond_angstrom": 1.986, "share_of_its_oxygens_on_Si": 0.68, "share_of_its_oxygens_on_Hf": 0.47}, "Sr": {"effective_coordination_number": 5.35, "oxygen_bond_angstrom": 2.531, "share_of_its_oxygens_on_Si": 0.4, "share_of_its_oxygens_on_Hf": 0.8}}, "Si_O_Si_bridges": 41, "oxygens_on_one_Si": 15, "O_O_bonds": 0}, "structure_from_the_learned_potentials": {"cell_angstrom": [10.5, 10.5, 29.0], "elements": "Si O O Si Si Si Si O O Si Si O Si O O O O O O Si O O Si O O O O Si O Si O Si O O O O O O Si O O O Si O Si O Si Si O Si O Si Si O O Si O O O O O O O Si O Si O O O O O O O O O O Hf O O O O O O Hf Hf O Hf Hf Hf Hf O Hf O O Hf Hf Hf O O O O O O Hf Hf O O O O O O O Hf O O Hf O O O O O Hf O Hf O O O O O O O Hf O Hf O Hf Hf O O O Hf O Hf Hf Mg Mg Sr O Mg O Mg O Mg O O O Mg Sr O O", "tags": "1110011111001010100011011001101010001010101110000111001010011011011101011112112112111111121112112111212211211121221112212111221212211211211122111111111111111111", "positions_angstrom": [[10.345, 9.458, 10.969], [3.276, 4.987, 10.314], [3.39, 7.592, 15.186], [3.596, 3.694, 6.49], [5.059, 10.08, 8.31], [8.805, 4.092, 12.84], [1.362, 6.936, 11.821], [9.205, 2.435, 16.098], [10.169, 10.36, 9.618], [1.832, 7.789, 14.67], [6.963, 6.134, 8.077], [6.933, 4.547, 8.368], [7.751, 9.305, 12.167], [4.485, 0.013, 5.1], [7.592, 3.034, 13.138], [4.47, 0.942, 7.614], [0.192, 10.377, 12.211], [0.477, 1.61, 7.757], [4.698, 9.013, 7.162], [1.615, 8.083, 6.949], [0.856, 8.163, 10.927], [10.12, 6.074, 9.245], [4.222, 6.594, 6.443], [10.091, 3.167, 12.468], [9.117, 3.844, 9.881], [10.227, 4.294, 7.099], [6.672, 10.283, 8.477], [1.932, 0.476, 13.98], [7.051, 6.224, 18.618], [5.058, 1.201, 6.097], [9.084, 4.604, 14.353], [3.952, 9.093, 5.698], [6.4, 8.69, 11.538], [4.401, 7.62, 5.162], [2.312, 8.982, 5.74], [0.42, 6.954, 6.876], [0.556, 1.32, 14.413], [8.428, 6.353, 7.375], [3.052, 3.706, 9.417], [5.656, 6.439, 7.185], [3.092, 0.777, 15.13], [4.059, 3.789, 8.038], [3.383, 2.308, 12.154], [3.331, 2.47, 10.51], [7.603, 3.404, 9.331], [4.502, 2.638, 5.646], [7.608, 0.792, 7.578], [0.862, 3.185, 7.574], [8.03, 2.126, 8.449], [5.846, 8.084, 10.136], [0.833, 7.5, 15.898], [9.806, 5.159, 10.537], [9.959, 5.845, 7.616], [2.048, 3.235, 6.474], [7.79, 0.429, 12.284], [10.395, 0.1, 8.011], [6.982, 7.405, 9.163], [1.39, 3.783, 9.001], [3.802, 5.15, 5.842], [4.786, 9.295, 9.684], [4.945, 6.801, 10.296], [8.996, 0.065, 7.149], [0.94, 3.764, 15.41], [4.088, 5.952, 11.324], [0.916, 9.347, 7.75], [0.295, 2.333, 15.749], [6.575, 3.004, 10.44], [2.943, 6.975, 11.87], [6.688, 1.162, 6.262], [0.69, 5.473, 11.453], [2.917, 7.122, 7.358], [8.719, 5.367, 11.808], [6.968, 9.867, 17.54], [1.403, 3.348, 19.226], [3.175, 3.373, 17.14], [6.613, 0.328, 23.9], [7.41, 3.461, 15.229], [9.436, 7.403, 17.366], [8.543, 6.104, 22.26], [5.919, 6.296, 20.982], [4.924, 5.393, 12.513], [9.807, 4.064, 21.519], [7.075, 1.263, 15.618], [7.976, 4.344, 18.908], [0.038, 9.02, 17.345], [4.086, 0.433, 17.69], [5.027, 3.882, 17.597], [4.982, 6.67, 19.154], [0.038, 2.475, 20.508], [5.14, 5.904, 22.77], [8.95, 7.68, 20.115], [5.469, 2.446, 20.936], [6.423, 8.51, 19.785], [3.453, 9.495, 22.728], [5.656, 10.32, 19.082], [10.19, 6.027, 20.922], [7.479, 7.682, 21.554], [3.95, 10.196, 20.23], [1.981, 9.51, 17.156], [4.358, 8.402, 17.956], [6.525, 4.905, 23.744], [6.625, 1.516, 18.766], [0.245, 7.605, 22.024], [5.373, 9.946, 22.71], [2.522, 1.812, 18.117], [9.084, 2.507, 19.044], [7.287, 2.77, 21.81], [3.384, 7.644, 20.297], [6.092, 3.944, 19.521], [3.633, 5.179, 19.148], [1.865, 2.567, 21.645], [9.3, 10.055, 18.812], [2.617, 0.639, 21.472], [5.938, 7.975, 22.88], [4.948, 5.775, 17.179], [7.27, 9.716, 15.395], [3.89, 2.432, 19.658], [6.258, 0.36, 21.093], [4.499, 4.191, 21.747], [9.194, 10.056, 16.215], [3.386, 6.636, 23.272], [2.792, 4.143, 20.67], [5.286, 3.154, 15.57], [8.32, 1.107, 17.63], [8.422, 9.361, 22.171], [9.766, 0.896, 21.615], [6.535, 5.192, 14.75], [8.778, 2.491, 23.849], [7.923, 8.791, 13.714], [1.714, 5.73, 21.238], [4.333, 1.382, 22.296], [7.775, 8.0, 18.186], [4.881, 2.085, 12.856], [8.055, 1.02, 22.731], [1.823, 9.365, 14.241], [10.071, 9.376, 20.831], [8.179, 4.147, 22.945], [0.868, 1.546, 17.032], [1.598, 0.607, 19.61], [7.262, 3.826, 17.204], [2.336, 7.763, 22.028], [1.332, 9.694, 21.776], [3.737, 9.499, 16.117], [2.702, 9.151, 19.054], [9.6, 1.292, 12.753], [5.541, 6.624, 15.544], [8.964, 6.868, 14.839], [9.774, 5.268, 19.096], [6.569, 1.894, 11.898], [7.016, 7.802, 16.168], [4.813, 4.095, 13.813], [5.309, 9.854, 14.959], [1.063, 4.084, 13.441], [8.917, 8.711, 11.234], [1.051, 6.947, 13.473], [0.846, 8.411, 19.272], [5.015, 1.365, 14.819], [1.381, 5.17, 17.453], [2.535, 0.971, 12.568], [2.856, 3.566, 13.027]]}, "structure_after_r2SCAN": {"cell_angstrom": [10.5, 10.5, 29.0], "elements": "Si O O Si Si Si Si O O Si Si O Si O O O O O O Si O O Si O O O O Si O Si O Si O O O O O O Si O O O Si O Si O Si Si O Si O Si Si O O Si O O O O O O O Si O Si O O O O O O O O O O Hf O O O O O O Hf Hf O Hf Hf Hf Hf O Hf O O Hf Hf Hf O O O O O O Hf Hf O O O O O O O Hf O O Hf O O O O O Hf O Hf O O O O O O O Hf O Hf O Hf Hf O O O Hf O Hf Hf Mg Mg Sr O Mg O Mg O Mg O O O Mg Sr O O", "tags": "1110011111001010100011011001101010001010101110000111001010011011011101011112112112111111121112112111212211211121221112212111221212211211211122111111111111111111", "positions_angstrom": [[10.282, 9.573, 11.077], [3.076, 5.197, 10.075], [2.828, 7.783, 15.29], [3.596, 3.694, 6.49], [5.059, 10.08, 8.31], [8.366, 4.333, 12.812], [1.23, 6.957, 11.913], [8.599, 2.745, 15.985], [10.196, 10.388, 9.666], [1.29, 7.924, 14.734], [6.963, 6.134, 8.077], [6.933, 4.547, 8.368], [7.552, 9.479, 12.21], [4.485, 0.013, 5.1], [7.197, 3.217, 13.122], [4.47, 0.942, 7.614], [0.006, 10.574, 12.358], [0.477, 1.61, 7.757], [4.698, 9.013, 7.162], [1.615, 8.083, 6.949], [0.835, 8.311, 11.124], [10.083, 6.1, 9.244], [4.222, 6.594, 6.443], [9.69, 3.426, 12.528], [9.09, 3.86, 9.866], [10.227, 4.294, 7.099], [6.672, 10.283, 8.477], [1.233, 0.614, 13.674], [6.338, 6.588, 18.58], [5.058, 1.201, 6.097], [8.434, 4.956, 14.298], [3.952, 9.093, 5.698], [6.328, 8.687, 11.545], [4.401, 7.62, 5.162], [2.312, 8.982, 5.74], [0.42, 6.954, 6.876], [-0.084, 1.487, 14.327], [8.428, 6.353, 7.375], [3.019, 3.788, 9.371], [5.656, 6.439, 7.185], [2.388, 1.035, 14.904], [4.059, 3.789, 8.038], [3.079, 2.507, 12.153], [3.287, 2.652, 10.529], [7.586, 3.398, 9.324], [4.502, 2.638, 5.646], [7.608, 0.792, 7.578], [0.862, 3.185, 7.574], [8.03, 2.126, 8.449], [5.754, 8.125, 10.148], [0.187, 7.691, 15.866], [9.64, 5.226, 10.535], [9.959, 5.845, 7.616], [2.048, 3.235, 6.474], [7.505, 0.595, 12.171], [10.395, 0.1, 8.011], [6.878, 7.35, 9.226], [1.39, 3.783, 9.001], [3.802, 5.15, 5.842], [4.76, 9.404, 9.712], [4.655, 7.034, 10.327], [8.996, 0.065, 7.149], [0.379, 3.954, 15.297], [3.941, 5.935, 11.207], [0.916, 9.347, 7.75], [-0.314, 2.545, 15.632], [6.552, 2.99, 10.405], [2.8, 6.757, 12.071], [6.688, 1.162, 6.262], [0.482, 5.547, 11.497], [2.917, 7.122, 7.358], [8.427, 5.514, 11.657], [6.241, 10.232, 17.524], [0.625, 3.735, 19.15], [2.492, 3.61, 17.122], [5.79, 0.725, 23.861], [6.81, 3.759, 15.157], [8.736, 7.868, 17.361], [7.72, 6.502, 22.221], [5.155, 6.65, 20.956], [4.89, 5.061, 12.081], [8.984, 4.461, 21.48], [6.415, 1.581, 15.594], [7.229, 4.709, 18.898], [-0.685, 9.474, 17.394], [3.322, 0.734, 17.572], [4.397, 3.953, 17.524], [4.247, 6.877, 19.107], [-0.738, 2.816, 20.447], [4.318, 6.302, 22.73], [8.163, 8.058, 20.088], [4.622, 2.893, 20.96], [5.677, 8.918, 19.77], [2.631, 9.893, 22.689], [4.885, 10.708, 19.021], [9.376, 6.415, 20.894], [6.657, 8.08, 21.515], [3.081, 10.632, 20.094], [1.285, 9.738, 17.126], [3.665, 8.624, 17.972], [5.703, 5.303, 23.704], [5.723, 1.961, 18.546], [-0.577, 8.002, 21.985], [4.55, 10.344, 22.67], [1.758, 2.116, 18.145], [8.293, 2.85, 19.004], [6.464, 3.168, 21.771], [2.672, 7.992, 20.346], [5.298, 4.372, 19.455], [2.681, 5.647, 19.113], [1.042, 2.965, 21.606], [8.538, 10.434, 18.806], [1.795, 1.036, 21.433], [5.116, 8.372, 22.841], [4.29, 5.874, 17.216], [6.608, 10.004, 15.396], [3.116, 2.806, 19.634], [5.436, 0.757, 21.053], [3.676, 4.588, 21.707], [8.477, 10.466, 16.229], [2.564, 7.033, 23.233], [1.945, 4.556, 20.605], [4.67, 3.42, 15.52], [7.556, 1.525, 17.533], [7.599, 9.759, 22.132], [8.943, 1.293, 21.576], [5.824, 5.497, 14.729], [7.955, 2.889, 23.81], [7.538, 9.112, 13.796], [0.891, 6.128, 21.198], [3.511, 1.779, 22.257], [7.048, 8.383, 18.214], [4.504, 2.178, 12.894], [7.233, 1.417, 22.691], [1.364, 9.509, 14.254], [9.264, 9.779, 20.817], [7.357, 4.544, 22.906], [0.206, 1.756, 16.943], [0.642, 1.131, 19.652], [6.692, 4.101, 17.147], [1.514, 8.16, 21.988], [0.509, 10.092, 21.737], [2.95, 9.878, 15.944], [2.038, 9.348, 19.002], [9.155, 1.554, 12.693], [4.848, 6.905, 15.688], [8.33, 7.144, 14.99], [9.002, 5.648, 19.045], [6.174, 2.049, 11.912], [6.331, 8.123, 16.167], [4.335, 4.453, 13.781], [4.66, 10.142, 14.96], [0.727, 4.312, 13.39], [8.849, 8.898, 11.428], [0.757, 6.986, 13.502], [0.112, 8.823, 19.283], [4.366, 1.638, 14.802], [0.736, 5.457, 17.361], [2.072, 1.263, 12.419], [2.532, 3.808, 12.968]]}, "run_times": ["melt and quench of 2 cells with the learned potential PET-MAD, 64 runs (160 atoms): 2,382 to 5,599 s each on 4 vCPUs (AMD EPYC, Intel Xeon).", "r²SCAN relaxation, 128 runs (160 atoms): 110 to 929 s each on 16 vCPUs (AMD EPYC, Intel Xeon).", "HSE06 single point, 4 runs (160 atoms): 426 to 671 s each on 16 vCPUs (AMD EPYC)."]}